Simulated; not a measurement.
{"formula": "SrCaAgBi", "space_group": "F-43m", "property": "spin–orbit splittings at the band edges", "method": {"name": "r²SCAN with spin–orbit coupling", "program": "dft", "known_error": "In our tests on 11 semiconductors with no atom heavier than tellurium, r²SCAN's split-off energies were typically 5% under the measured ones (in Carrier and Wei, arXiv:cond-mat/0403409), while its gaps are usually too narrow, and its spin splittings have had only one test against measurement (Sakano et al., arXiv:1205.3005)."}, "notes": ["The bands, and so the gap, were made self-consistent with spin–orbit coupling, with no atom moved.", "Coordinates of k are in the reciprocal axes of the conventional cell.", "The remaining notes are on the crystal's structure and ground state.", "The ground state's two gaps alone don't show whether spin–orbit coupling has inverted the bands."], "caution": "Some of these results are doubtful; see the notes after them.", "structure": {"cell": {"a": 7.789}, "sites": [["Sr", "4a", 0, 0, 0], ["Ca", "4b", 0.5, 0.5, 0.5], ["Ag", "4c", 0.25, 0.25, 0.25], ["Bi", "4d", 0.75, 0.75, 0.75]], "relaxed_in": "r²SCAN+rVV10", "starting_structure": "a calculated one from the Alexandria database"}, "values": {"r²SCAN_gap_without_the_coupling_eV": 0.09, "r²SCAN_gap_with_the_coupling_eV": 0.05, "valence_top_at": "near k = (0.52, 0.51, 0.46)", "conduction_bottom_at": "near k = (0.4, 0, 0)", "valence_spin_splitting_meV": 98, "valence_spin_splitting_coefficient_α_eV_Å": 1.4, "conduction_spin_splitting_meV": 0}, "ground_state": {"method": "r²SCAN+rVV10", "program": "dft", "energy_above_hull_meV_per_atom": 102, "magnetic_order": "none"}, "notes_on_the_results": {"notes": ["In so narrow a gap the coupling may have inverted the bands, which this calculation doesn't check.", "Without the coupling, neither edge is a threefold level that lies clear of the other bands, so no split-off energy is given.", "Spins at the valence edge: the band's two branches lie 98 meV apart. The edge lies 0.033 Å⁻¹ from L, where time reversal makes them meet, and 35 meV higher than the band there. Near L they part by 2αk, with a linear coefficient α of 1.36 eV Å across [1 1 1] and next to nothing along it. The spins circle round the point at right angles to k, in Rashba's pattern. Their component along any one axis makes up at most 50% of their squared length, with each direction of k weighted by its splitting squared. The points that are equivalent to it, or nearly, have other axes, and over them all the share is 33%. Rashba's pattern makes up 100% of the spins' squared length, with the same weights.", "Spins at the conduction edge: the band's two branches lie within 1 meV of each other. The edge is a valley away from the k-points at which time reversal makes them meet, so it has no linear coefficient. Of such points the band comes nearest to the edge at L, 169 meV higher, near which its branches part by 2αk, with α of 0.17 eV Å across [1 1 1] and next to nothing along it.", "The remaining notes are on the crystal's structure and ground state.", "In r²SCAN+rVV10, a gap as narrow as this crystal's is often half the real one, or less."]}, "run_times": {"this_property": ["r²SCAN single point, 2 runs (4 atoms): 7 s (4×4×4 k-mesh) and 8 s (7×7×7 k-mesh) on 4 vCPUs (AMD EPYC).", "r²SCAN single point with band energies, 6 runs (4 atoms, 6×6×6 k-mesh): from 9 s (bands at 19 k-points) to 11 s (bands at 51 k-points) on 4 vCPUs (AMD EPYC), summing to 60 s.", "r²SCAN+SOC single point with band energies (4 atoms, 5×5×5 k-mesh, with a search for the band edges over many further k-points): 15 s on 16 vCPUs (AMD EPYC).", "Together these used 9.0 vCPU-minutes."]}}